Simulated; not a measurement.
{"series": "POF3* → PF2O* + F*, on the clean faces of conductors", "what_changes": "the face", "about": "These values are gathered from the members' own records, and the series may have further members that aren't given here. A pair of members is compared in the methods that have both. The methods disagree on it if two put it in opposite orders, each by more than any stated margin, and it's otherwise too close to tell if one is within that margin. Signs are counted likewise. A percentage is null where the mean size is within the margin. Agreement between methods doesn't show that they're right.", "quantities": [{"quantity": "the reaction's energy, in eV", "methods_and_checks": ["Plane-wave PAW DFT. rev-vdW-DF2 made the structures and vibrations, from starts that learned potentials proposed, and r²SCAN+rVV10, optB88-vdW and RPBE are single points on those structures. optB88-vdW is close kin to rev-vdW-DF2, so their agreement shows little, and RPBE has no dispersion, so it binds large fragments too weakly. A star marks what is adsorbed. Each fragment is alone in its cell on a clean face, where a film that grows is crowded and rough. Energies are electronic, with no zero-point energy unless they say so. Against 9 binding energies of H, O and small molecules on Ru, Rh and Ir, derived from measurements, the mean absolute error was 0.33 eV (29% of the mean size) in rev-vdW-DF2, 0.49 (43%) in r²SCAN+rVV10, 0.33 (29%) in optB88-vdW and 0.29 (25%) in RPBE. In rev-vdW-DF2, all of them were too strong. RPBE's error is mostly that of NH₃ and two alkanes, which it binds too weakly or not at all. In rev-vdW-DF2, 7 differences between them of over 0.2 eV (0.61 on average) were 25% off, and 100% had the right sign. So rev-vdW-DF2 missed our pass mark (0.2 eV and 25%, with differences under 50% off and 85% right in sign). Trends between faces are barely tested. No measured case had a halogen, a precursor or a large ligand, or was on Mo or a compound."], "members": [{"member": "Co(0001)", "rev-vdW-DF2": -1.23, "r²SCAN+rVV10": -1.5, "optB88-vdW": -1.2, "RPBE": -0.74}, {"member": "Ir(111)", "rev-vdW-DF2": -0.6, "r²SCAN+rVV10": -0.68, "optB88-vdW": -0.62, "RPBE": -0.72}, {"member": "Mo(110)", "rev-vdW-DF2": -1.47, "r²SCAN+rVV10": -1.54, "optB88-vdW": -1.51, "RPBE": -1.52}, {"member": "Pt(111)", "rev-vdW-DF2": 0.19, "r²SCAN+rVV10": 0.03, "optB88-vdW": 0.26, "RPBE": 0.58}, {"member": "Rh(100)", "rev-vdW-DF2": -0.73, "r²SCAN+rVV10": -0.88, "optB88-vdW": -0.76, "RPBE": -0.76}, {"member": "Rh(111)", "rev-vdW-DF2": -0.58, "r²SCAN+rVV10": -0.72, "optB88-vdW": -0.6, "RPBE": -0.61}, {"member": "Rh(211)", "rev-vdW-DF2": -1.0, "r²SCAN+rVV10": -1.14, "optB88-vdW": -1.02, "RPBE": -0.9}, {"member": "Ru(0001)", "rev-vdW-DF2": -0.89, "r²SCAN+rVV10": -1.06, "optB88-vdW": -0.89, "RPBE": -0.84}], "agreement": {"margin": 0.05, "all methods but RPBE": {"on_each_member's_sign": {"agree": 7, "disagree": 0, "too_close_to_tell": 1}, "on_each_pair's_order": {"agree": 26, "disagree": 0, "too_close_to_tell": 2}}, "all methods": {"on_each_member's_sign": {"agree": 7, "disagree": 0, "too_close_to_tell": 1}, "on_each_pair's_order": {"agree": 21, "disagree": 2, "too_close_to_tell": 5}}, "r²SCAN+rVV10 against rev-vdW-DF2": {"on_each_member's_sign": {"agree": 7, "disagree": 0, "too_close_to_tell": 1}, "on_each_pair's_order": {"agree": 26, "disagree": 0, "too_close_to_tell": 2}, "mean_difference": -0.148, "mean_absolute_difference_as_percent_of_the_mean_size": 17.6, "mean_absolute_difference_in_changes_between_members_as_percent_of_their_mean_size": 11.8}, "optB88-vdW against rev-vdW-DF2": {"on_each_member's_sign": {"agree": 8, "disagree": 0}, "on_each_pair's_order": {"agree": 27, "disagree": 0, "too_close_to_tell": 1}, "mean_difference": -0.00375, "mean_absolute_difference_as_percent_of_the_mean_size": 3.4, "mean_absolute_difference_in_changes_between_members_as_percent_of_their_mean_size": 7.0}, "RPBE against rev-vdW-DF2": {"on_each_member's_sign": {"agree": 8, "disagree": 0}, "on_each_pair's_order": {"agree": 22, "disagree": 2, "too_close_to_tell": 4}, "mean_difference": 0.1, "mean_absolute_difference_as_percent_of_the_mean_size": 18.8, "mean_absolute_difference_in_changes_between_members_as_percent_of_their_mean_size": 42.8}}}, {"quantity": "the barrier, as the rise from the reactants to the highest of them, the top and the products, in eV", "methods_and_checks": ["Plane-wave PAW DFT. rev-vdW-DF2 made the structures and vibrations, from starts that learned potentials proposed, and r²SCAN+rVV10, optB88-vdW and RPBE are single points on those structures. optB88-vdW is close kin to rev-vdW-DF2, so their agreement shows little, and RPBE has no dispersion, so it binds large fragments too weakly. A star marks what is adsorbed. Each fragment is alone in its cell on a clean face, where a film that grows is crowded and rough. Energies are electronic, with no zero-point energy unless they say so. Against 15 barriers of small molecules on Ru, Rh, Ir and NiAl, derived from measurements (three are those of functionals that match molecular beams, one of them RPBE), the mean absolute error was 0.41 eV (46% of the mean size) in rev-vdW-DF2, 0.50 (55%) in r²SCAN+rVV10, 0.35 (39%) in optB88-vdW and 0.16 (18%) in RPBE. On average rev-vdW-DF2 put the 7 from the gas 0.56 eV (77%) too low, the 5 splittings on the surface 0.29 eV (31%) too low and the 3 recombinations 0.28 eV (22%) too high. In rev-vdW-DF2, 29 differences between them of over 0.2 eV (0.87 on average) were 58% off, and 86% had the right sign. So rev-vdW-DF2 missed our pass mark (0.2 eV and 25%, with differences under 50% off and 85% right in sign). RPBE met it. Trends between faces are barely tested. No measured case had a halogen, a precursor or a large ligand, or was on Mo or a silicide."]}]}